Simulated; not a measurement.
{"subject": "Diffusion of one Ag adatom at a close-packed step of Ag(100)", "series": ["Adatoms at a close-packed step of Ag(100), in which the adatom changes", "Ag adatoms at a close-packed step of metals' fcc (100) faces, in which the substrate's metal changes", "Metals' own adatoms at a close-packed step of metals' fcc (100) faces, in which the metal changes"], "substrate": "The cell has Ag₈₀ and one adatom, in 11.53 × 13.21 Å at 84°, and is 24.0 Å high. It was cut from the fcc crystal (a = 4.077 Å in r²SCAN+rVV10), with close-packed rows along x, and its lowest 40 atoms are held. The slab is the vicinal (9 1 1) face, whose straight steps have no kinks and lie only four or five rows apart. The clean slab was relaxed in each semilocal method, also from one random shake, which found nothing lower by over 0.02 eV. No other reconstruction was tried, whatever the real face does.", "method": {"r²SCAN+rVV10": "Plane-wave PAW in the DFT code, with a cutoff of 450 eV (the middle of a smooth one), 3 × 3 k-points centred on Γ, Gaussian smearing of 0.15 eV extrapolated to zero, and a dipole correction. Sites and saddles were run without spin, unless a test of each found a lower magnetic state. Each site and saddle is converged to 0.03 eV/Å on DFT's own forces, and each saddle's DFT curvature along its path is negative or nearly zero, unless a doubt says otherwise. Forces had an SCF tolerance of 1e-6 eV an atom, which is looser than the default. Each energy had the default, and the program's search for lower electronic states.", "PBEsol": "Converged in the same way at its own lattice constant (-0.6%), with a cutoff of 420 eV. Its points began at r²SCAN+rVV10's, and it had no search of its own for other sites or paths.", "RPBE": "Converged in the same way at its own lattice constant (+3.3%), with a cutoff of 420 eV. Its points began at r²SCAN+rVV10's, and it had no search of its own for other sites or paths.", "search": "The learned potential PET-MAD-S v1.6.0, corrected to this case's 26 r²SCAN+rVV10 points, proposed the structures. From 19 unlike places it found 4 sites and traced 6 paths between sites, and 1 exchange with one surface atom, of which DFT followed the lowest if it came within about 0.6 eV of the hops. Every energy here is DFT's, but which sites a saddle joins, and the stability of each point in other directions, rest on that corrected potential.", "left_out": "The energies have no zero-point or thermal part, and no spin–orbit coupling. The cell is neutral, and the surface has no defects but those named."}, "known_errors": ["Against 5 measured barriers along steps, r²SCAN+rVV10's median error is 35% (0.27 eV), and against 10 measured Ehrlich–Schwoebel barriers it is 0.15 eV (120% of their mean size), with 0.68 eV the worst. PBEsol's are 39% and 136%, and RPBE's 30% and 98%. Always guessing the median measured value would err by 18% and 0.05 eV (44%), so both miss our marks. It was noticed afterwards that one measured descent probably counts from a trap at the step's brink. Counted so, r²SCAN+rVV10's median error falls to 0.10 eV (85%), which still misses. Real steps have kinks, at which descent can be easier. On flat faces, mostly of metals, r²SCAN+rVV10's barriers have a median error of 26% against 87 measurements, which misses our mark of 20%.", "Against 26 measured adsorption energies of metal atoms, nearly all on metals, r²SCAN+rVV10's median error is 26% (0.53 eV; always guessing the measured median gives 15%), and it binds too strongly in 21. That misses our mark of 10%.", "A harder search from other starts, begun on another potential, was made for 7 random cases of this sort (1 slower one had not ended, and may do worse). It changed none of 27 barriers by over 0.03 eV, and 1 more had a value in only one of the searches. Rearranged structures are only met by chance, and it met one over 0.1 eV below the usual search's lowest in none of those cases.", "In 4 random cases at steps, one more layer with a finer k-mesh and more vacuum changed barriers by a mean of 0.02 eV (4% of their mean size) and at most 0.05 eV, and adsorption energies by a mean of 0.01 eV (1% or less of their mean size) and at most 0.01 eV. It changed one case's Ehrlich–Schwoebel barriers by more, from +0.09 to -0.06 eV by a hop, and from -0.07 to -0.16 by exchange. Wider terraces weren't tried. "], "meanings": "An adsorption energy is from the clean slab and the free atom, and is negative where the atom binds. The terrace's hop runs along the step, between the first and second rows behind the edge's own. A barrier for descending counts from the lowest site at the brink, or from the terrace's if the brink has none. An Ehrlich–Schwoebel barrier is the descent's saddle less that of the terrace's hop. In an exchange the adatom takes the place of an atom of the edge, and pushes it out to the step's foot. Exchange on the terrace and along the foot isn't covered, though on some (100) faces it is the terrace's easier move.", "energies_eV": {"barrier for hopping on the terrace": {"r²SCAN+rVV10": 0.514, "PBEsol": 0.538, "RPBE": 0.369}, "barrier for hopping along the step's foot": {"r²SCAN+rVV10": 0.316, "PBEsol": 0.332, "RPBE": 0.22}, "barrier for descending by a hop": {"r²SCAN+rVV10": 0.716, "PBEsol": 0.713, "RPBE": 0.438}, "Ehrlich–Schwoebel barrier, by a hop": {"r²SCAN+rVV10": 0.267, "PBEsol": 0.223, "RPBE": 0.109}, "barrier for descending by exchange": {"r²SCAN+rVV10": 0.509, "PBEsol": 0.581, "RPBE": 0.449}, "Ehrlich–Schwoebel barrier, by exchange": {"r²SCAN+rVV10": 0.06, "PBEsol": 0.091, "RPBE": 0.12}, "energy at the step's foot, from the terrace": {"r²SCAN+rVV10": -0.319, "PBEsol": -0.303, "RPBE": -0.166}, "adsorption energy at the step's foot": {"r²SCAN+rVV10": -2.916, "PBEsol": -2.834, "RPBE": -1.818}}, "agreement_between_methods": ["The barrier for hopping along the step's foot spans 0.112 eV among these 3 methods, or 39% of their mean size.", "The adsorption energy at the step's foot spans 1.098 eV among these 3 methods, or 44% of their mean size.", "Of descent by a hop and descent by exchange, descent by exchange is lower in r²SCAN+rVV10 and PBEsol, while the two lie within 0.02 eV in RPBE.", "They agree on the sign of each energy that more than one of them gives."], "rates_per_second": {"about": "At 25, 100, 250 and 400 °C, for crossing one copy of that saddle from the site that its barrier counts from, by transition-state theory with no tunnelling or recrossing. Every method takes r²SCAN+rVV10's prefactors, which treat the adatom alone, on a held slab, as a quantum harmonic oscillator. The prefactors haven't been checked against measurements, and an error of 0.1 eV in a barrier changes a rate 49-fold at 25 °C and 5.6-fold at 400 °C.", "hopping on the terrace": {"prefactor": "2.4e12, 2.4e12, 2.4e12, 2.4e12 (from vibrations of 2.5, 2.5 and 3.4 THz at the site, and 2.3 and 3.7 THz across the saddle)", "r²SCAN+rVV10": "4.9e3, 2.8e5, 2.7e7, 3.4e8", "PBEsol": "1.9e3, 1.3e5, 1.6e7, 2.3e8", "RPBE": "1.4e6, 2.5e7, 6.7e8, 4.2e9", "fastest_over_slowest": "7.2e2, 1.9e2, 42, 18"}, "hopping along the step's foot": {"prefactor": "2.6e12, 2.6e12, 2.6e12, 2.6e12 (from vibrations of 2.3, 2.8 and 3.3 THz at the site, and 2.2 and 3.7 THz across the saddle)", "r²SCAN+rVV10": "1.2e7, 1.4e8, 2.3e9, 1.1e10", "PBEsol": "6.3e6, 8.4e7, 1.6e9, 8.4e9", "RPBE": "4.9e8, 2.7e9, 1.9e10, 5.8e10", "fastest_over_slowest": "78, 33, 12, 6.9"}, "descending by a hop": {"prefactor": "2.5e12, 2.5e12, 2.5e12, 2.5e12 (from vibrations of 2.5, 2.5 and 3.4 THz at the site, and 2.3 and 3.7 THz across the saddle)", "r²SCAN+rVV10": "2.0e0, 5.4e2, 3.2e5, 1.1e7", "PBEsol": "2.2e0, 5.9e2, 3.4e5, 1.2e7", "RPBE": "1.0e5, 3.1e6, 1.5e8, 1.3e9", "fastest_over_slowest": "5.0e4, 5.7e3, 4.8e2, 1.2e2"}, "descending by exchange": {"prefactor": "2.4e12, 2.4e12, 2.4e12, 2.4e12 (assumed to be that for hopping on the terrace, so these rates may be tenfold off or more)", "r²SCAN+rVV10": "6.0e3, 3.2e5, 3.0e7, 3.7e8", "PBEsol": "3.6e2, 3.4e4, 6.1e6, 1.1e8", "RPBE": "6.2e4, 2.1e6, 1.1e8, 1.0e9", "fastest_over_slowest": "1.7e2, 61, 19, 9.7"}}, "sites_and_saddles_in_r²SCAN+rVV10": {"terrace site": {"nearest_neighbours_A": "4 Ag at 2.74", "distance_beyond_the_edge's_row_A": -4.27, "height_over_the_edge's_row_A": 1.88, "most_displaced_atom_of_the_slab": "Ag, by 0.05 Å", "adatom's_Bader_charge_e": -0.03, "adatom's_Hirshfeld_moment_muB": 0.0, "change_in_the_work_function_eV": -0.06, "atoms_around_the_adatom_A": "Ag 0.00 0.00 0.00; Ag -1.47 -1.17 -2.00; Ag 1.47 -1.17 -2.00; Ag 1.47 1.71 -1.56; Ag -1.47 1.71 -1.56; Ag 0.00 0.61 -3.79"}, "saddle on the terrace": {"energy_over_the_terrace_site_eV": 0.514, "nearest_neighbours_A": "2 Ag at 2.64", "distance_beyond_the_edge's_row_A": -4.26, "height_over_the_edge's_row_A": 2.21, "most_displaced_atom_of_the_slab": "Ag, by 0.08 Å", "adatom's_Bader_charge_e": -0.02, "adatom's_Hirshfeld_moment_muB": 0.0, "change_in_the_work_function_eV": -0.09, "adatom's_rough_share_of_the_motion_along_the_path": 0.95, "atoms_around_the_adatom_A": "Ag 0.00 0.00 0.00; Ag 0.00 1.79 -1.94; Ag 0.00 -1.14 -2.38; Ag 2.86 1.71 -1.87; Ag -2.86 1.72 -1.87; Ag -2.86 -1.10 -2.31; Ag 2.86 -1.10 -2.31"}, "site at the brink": {"energy_over_the_terrace_site_eV": 0.065, "nearest_neighbours_A": "2 Ag at 2.73, 2 Ag at 2.75", "distance_beyond_the_edge's_row_A": -1.4, "height_over_the_edge's_row_A": 1.83, "most_displaced_atom_of_the_slab": "Ag, by 0.05 Å", "adatom's_Bader_charge_e": -0.02, "adatom's_Hirshfeld_moment_muB": 0.0, "change_in_the_work_function_eV": -0.08, "atoms_around_the_adatom_A": "Ag 0.00 0.00 0.00; Ag -1.47 -1.20 -1.96; Ag 1.48 -1.20 -1.96; Ag -1.47 1.70 -1.57; Ag 1.48 1.70 -1.57; Ag 0.00 0.61 -3.74"}, "saddle of the descent by a hop": {"energy_over_the_terrace_site_eV": 0.781, "nearest_neighbours_A": "2 Ag at 2.65", "distance_beyond_the_edge's_row_A": 0.66, "height_over_the_edge's_row_A": 2.08, "most_displaced_atom_of_the_slab": "Ag, by 0.05 Å", "adatom's_Bader_charge_e": -0.02, "adatom's_Hirshfeld_moment_muB": 0.0, "change_in_the_work_function_eV": -0.13, "adatom's_rough_share_of_the_motion_along_the_path": 0.98, "atoms_around_the_adatom_A": "Ag 0.00 0.00 0.00; Ag -1.49 -0.32 -2.17; Ag 1.49 -0.32 -2.17; Ag 0.00 1.51 -3.78; Ag -1.44 -3.16 -2.54; Ag 1.45 -3.16 -2.54"}, "saddle of the descent by exchange": {"energy_over_the_terrace_site_eV": 0.574, "nearest_neighbours_A": "1 Ag at 2.62, 1 Ag at 2.66, 1 Ag at 2.67, 1 Ag at 2.86, 1 Ag at 3.02", "distance_beyond_the_edge's_row_A": -0.97, "height_over_the_edge's_row_A": 1.12, "most_displaced_atom_of_the_slab": "Ag, by 1.37 Å, with its neighbours 2 Ag at 2.66, 1 Ag at 2.74, 1 Ag at 2.93 Å", "adatom's_Bader_charge_e": -0.03, "adatom's_Hirshfeld_moment_muB": 0.0, "change_in_the_work_function_eV": -0.01, "adatom's_rough_share_of_the_motion_along_the_path": 0.49, "atoms_around_the_adatom_A": "Ag 0.00 0.00 0.00; Ag -1.02 -1.98 -1.37; Ag -1.02 2.41 -0.49; Ag 2.14 1.29 -0.94; Ag 1.94 -1.67 -1.28; Ag 0.51 0.07 -2.98; Ag -2.29 0.05 -3.05; Ag -3.65 1.21 -0.94; Ag 0.59 2.94 -2.64"}, "site at the step's foot": {"energy_over_the_terrace_site_eV": -0.319, "nearest_neighbours_A": "2 Ag at 2.74, 2 Ag at 2.81, 1 Ag at 2.84", "distance_beyond_the_edge's_row_A": 2.88, "height_over_the_edge's_row_A": -0.07, "most_displaced_atom_of_the_slab": "Ag, by 0.07 Å", "adatom's_Bader_charge_e": -0.02, "adatom's_Hirshfeld_moment_muB": 0.0, "change_in_the_work_function_eV": -0.02, "atoms_around_the_adatom_A": "Ag 0.00 0.00 0.00; Ag 1.49 -1.05 -2.05; Ag -1.50 -1.05 -2.05; Ag 1.45 1.81 -1.58; Ag -1.45 1.81 -1.58; Ag 0.00 -2.82 -0.35; Ag 0.00 0.67 -3.85; Ag 2.88 -2.85 -0.36; Ag -2.89 -2.85 -0.37"}, "saddle along the step's foot": {"energy_over_the_terrace_site_eV": -0.003, "nearest_neighbours_A": "1 Ag at 2.62, 1 Ag at 2.84, 1 Ag at 2.88, 1 Ag at 2.89", "distance_beyond_the_edge's_row_A": 2.57, "height_over_the_edge's_row_A": 0.31, "most_displaced_atom_of_the_slab": "Ag, by 0.20 Å", "adatom's_Bader_charge_e": -0.01, "adatom's_Hirshfeld_moment_muB": 0.0, "change_in_the_work_function_eV": -0.04, "adatom's_rough_share_of_the_motion_along_the_path": 0.9, "atoms_around_the_adatom_A": "Ag 0.00 0.00 0.00; Ag -0.02 -0.71 -2.53; Ag -0.02 2.12 -1.88; Ag 1.41 -2.42 -0.67; Ag -1.44 -2.41 -0.67; Ag 2.87 -0.63 -2.32; Ag -2.90 -0.64 -2.32; Ag 2.86 2.18 -1.93; Ag -2.89 2.17 -1.93"}}, "clean_surface": {"work_function_eV": {"r²SCAN+rVV10": 4.22, "PBEsol": 4.33, "RPBE": 3.98}}, "free_atom": {"moment_muB": {"r²SCAN+rVV10": 1.0, "PBEsol": 1.0, "RPBE": 1.0}}, "run_times": ["r²SCAN+rVV10 relaxation of a bulk metal in the DFT code (1 atoms): 8 s on 8 vCPUs (AMD EPYC).", "r²SCAN+rVV10 relaxation of a clean slab (80 atoms): 482 s on 16 vCPUs (AMD EPYC).", "search for sites and paths on the learned potential PET-MAD-S v1.6.0 (81 atoms): 370 s on 8 vCPUs (AMD EPYC).", "r²SCAN+rVV10 single points that steer the search in the DFT code, 5 runs (81 atoms): 43 to 161 s each on 16 vCPUs (AMD EPYC).", "search for sites and paths on the learned potential PET-MAD-S v1.6.0, corrected to the DFT points so far, 6 runs (81 atoms): 90 to 532 s each on 8 vCPUs (AMD EPYC, Intel Xeon).", "r²SCAN+rVV10 points that settle a minimum, and its search for lower states, in the DFT code, 3 runs (81 atoms): 387 to 536 s each on 16 vCPUs (AMD EPYC).", "r²SCAN+rVV10 points that settle a saddle, and its search for lower states, in the DFT code, 4 runs (81 atoms): 394 to 629 s each on 16 vCPUs (AMD EPYC).", "r²SCAN+rVV10 single point of a clean slab, with the search for lower states, in the DFT code (80 atoms): 451 s on 16 vCPUs (AMD EPYC).", "r²SCAN+rVV10 states of a free atom in the DFT code (1 atoms): 28 s on 8 vCPUs (AMD EPYC).", "r²SCAN+rVV10 single points for the adatom's vibrations in the DFT code, 6 runs (81 atoms): 219 to 271 s each on 16 vCPUs (AMD EPYC).", "PBEsol relaxation of a bulk metal in the DFT code (1 atoms): 8 s on 8 vCPUs (AMD EPYC).", "PBEsol relaxation of a clean slab, 2 runs (80 atoms): 33 to 220 s each on 16 vCPUs (AMD EPYC).", "PBEsol single point of a clean slab, with the search for lower states, in the DFT code (80 atoms): 230 s on 16 vCPUs (AMD EPYC).", "PBEsol states of a free atom in the DFT code (1 atoms): 9 s on 8 vCPUs (AMD EPYC).", "PBEsol points that settle a minimum, and its search for lower states, in the DFT code, 3 runs (81 atoms): 187 to 208 s each on 16 vCPUs (AMD EPYC).", "PBEsol points that settle a saddle, and its search for lower states, in the DFT code, 4 runs (81 atoms): 229 to 300 s each on 16 vCPUs (AMD EPYC).", "RPBE relaxation of a bulk metal in the DFT code (1 atoms): 8 s on 8 vCPUs (AMD EPYC).", "RPBE relaxation of a clean slab, 2 runs (80 atoms): 33 to 305 s each on 16 vCPUs (AMD EPYC).", "RPBE single point of a clean slab, with the search for lower states, in the DFT code (80 atoms): 247 s on 16 vCPUs (AMD EPYC).", "RPBE states of a free atom in the DFT code (1 atoms): 10 s on 8 vCPUs (AMD EPYC).", "RPBE points that settle a minimum, and its search for lower states, in the DFT code, 3 runs (81 atoms): 208 to 241 s each on 16 vCPUs (AMD EPYC).", "RPBE points that settle a saddle, and its search for lower states, in the DFT code, 4 runs (81 atoms): 292 to 370 s each on 16 vCPUs (AMD EPYC)."]}